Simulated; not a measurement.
{"formula": "Mg2Rh4SnGe", "space_group": "P4/mmm", "property": "Mössbauer parameters", "of": {"nucleus": "119Sn"}, "method": {"name": "r²SCAN", "program": "dft", "known_error": "In our tests its isomer shifts missed 27 measured ones by 0.12 mm/s on average, and its splittings were typically a quarter off, and too large for tin(II)."}, "notes": ["The parameters are for atoms at rest. Velocities are for the γ ray of 23.87 keV. The splitting has the sign of eQVzz, for the excited level's tabulated quadrupole moment Q of −132 mb (Stone, IAEA, INDC(NDS)-0833, 2021).", "The isomer shift is against CaSnO₃ or SnO₂, from the density at the nucleus by a straight line that is fitted to the measured shifts of 27 sites. How well it ranks similar crystals hasn't been tested.", "Spin–orbit coupling is left out, which can move the gradients at and beside Sn. In our tests it moved some heavy elements' by next to nothing, and Bi's in Bi₂Se₃ by over half."], "structure": {"cell": {"a": 4.35, "c": 6.211}, "sites": [["Mg", "1a", 0, 0, 0], ["Mg", "1d", 0.5, 0.5, 0.5], ["Rh", "4i", 0, 0.5, 0.2392], ["Sn", "1b", 0, 0, 0.5], ["Ge", "1c", 0.5, 0.5, 0]], "relaxed_in": "r²SCAN", "starting_structure": "a calculated one from the Open Quantum Materials Database"}, "values": {"sites": {"Sn": {"isomer_shift_mm_per_s": 1.22, "quadrupole_splitting_mm_per_s": 0.0, "Vzz_1e21_V_per_m2": 0.049, "asymmetry": 0, "Vzz_axis": "along c"}}}, "ground_state": {"method": "r²SCAN", "program": "dft", "energy_above_hull_meV_per_atom": 9, "magnetic_order": "none"}, "notes_on_the_results": {"notes": ["By Löwdin's projections, Sn's valence shell holds 1.35 s and 3.05 p electrons, of which the p orbital along the axis of Vzz holds 1.01 electrons, and the two across it 1.02 each on average. These counts move charge from anions to cations, so they compare only between sites with like neighbours, and to about 0.03 electron. In our tests an imbalance of under 0.2 electron followed the gradient poorly. In a few test crystals an s electron was worth about +3.6 mm/s of shift, and a p electron −0.4."]}, "run_times": {"this_property": ["r²SCAN single point with electric field gradients (8 atoms, 3,388 k-points): 14 s on 16 vCPUs (AMD EPYC).", "r²SCAN single point with electric field gradients (8 atoms, 1,620 k-points): 26 s on 4 vCPUs (AMD EPYC).", "r²SCAN single point (8 atoms, 720 k-points): 23 s on 4 vCPUs (AMD EPYC).", "Together these used 7.0 vCPU-minutes."]}}